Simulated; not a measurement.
{"formula": "Cs2NaLi2I5", "space_group": "C2/m", "property": "phonon spectrum", "method": {"name": "harmonic phonons by finite displacements in r²SCAN+rVV10", "program": "The DFT code for the forces and phonopy 4.13 for the interpolation, with our own scripts for the force constants and sums", "known_error": "In our tests of r²SCAN on insulators without moments, the highest optical frequency at Γ, without any longitudinal shift, was typically 1.3% from the measured one (91 crystals) and the entropy at 298 K 1.2% (62), with nine in ten within about 6 and 4%, but one soft polar mode was 30% too low."}, "notes": ["The force constants are from frozen waves at 6 distinct wavevectors, on a superlattice that is at least 9 Å across.", "The LO–TO splitting is from Born charges and ε∞ found by perturbation theory with r²SCAN.", "The optical frequencies at Γ are without the shift of the longitudinal modes.", "On a superlattice under 10 Å across the displacements may be off by 5% or more, since it has few of the long waves on which they rest.", "The sums over the modes are given whether or not the crystal survives to each temperature, and leave out anharmonicity and thermal expansion.", "An instability between the calculated wavevectors could be missed, as could a weak one to a uniform strain.", "The Debye temperature is that of a Debye spectrum with the same mean frequency, and can lie far from the usual one, which rests on the sound waves.", "The dispersion's lines are in the reciprocal axes of the conventional cell, and run from Γ up to the wave that doubles the primitive cell. A point with * is interpolated, which is least sure for the lowest branches, and can make a real mode imaginary. At ζ = 0 the longitudinal modes have their shift for that direction. On a superlattice under 10 Å across, a low mode with * can be off by half or more, as one was in our test of HfVGe.", "Wavevectors q are in the reciprocal axes of the conventional cell.", "The values leave out spin–orbit coupling.", "The remaining notes are on the crystal's structure and ground state.", "The gap of a halide in r²SCAN+rVV10 is typically 25 to 35% too narrow, by our tests.", "With spin–orbit coupling a gap in r²SCAN+rVV10 is usually too narrow, so it needn't be nearer the real one than the gap without."], "values": {"has_imaginary_modes": false, "highest_frequency_cm-1": 316, "optical_frequencies_at_gamma_cm-1": [34, 36, 36, 40, 50, 52, 53, 54, 56, 58, 59, 60, 65, 66, 72, 79, 80, 86, 121, 127, 134, 259, 262, 277, 295, 295, 301], "highest_longitudinal_frequency_at_gamma_cm-1": 316, "frequencies_at_zone_boundary_cm-1": {"q = (0, 0, 1/2)": [20, 20, 23, 23, 34, 39, 44, 48, 50, 51, 51, 53, 57, 57, 60, 66, 69, 75, 78, 80, 90, 123, 127, 146, 259, 262, 288, 296, 300, 308], "q = (1, 0, 1/2)": [20, 26, 30, 31, 33, 37, 41, 44, 45, 46, 48, 50, 58, 60, 63, 67, 73, 73, 77, 85, 88, 123, 127, 142, 259, 262, 283, 293, 299, 314], "q = (1, 0, 0)": [26, 27, 29, 33, 34, 35, 40, 42, 44, 45, 50, 56, 59, 60, 62, 63, 67, 72, 81, 88, 88, 126, 127, 139, 259, 262, 279, 290, 303, 314], "q = (1/2, 1/2, 1/2)": [27, 32, 38, 42, 43, 44, 47, 47, 51, 52, 56, 58, 63, 63, 66, 67, 72, 75, 81, 84, 89, 113, 124, 139, 267, 277, 286, 292, 294, 297], "q = (1/2, 1/2, 0)": [30, 34, 35, 42, 43, 46, 47, 49, 50, 55, 55, 56, 62, 62, 68, 68, 72, 73, 79, 82, 92, 112, 125, 140, 269, 277, 278, 291, 296, 300]}, "dispersion_cm-1": {"(ζ, 0, 0)": {"ζ = 0": [0, 0, 0, 34, 36, 36, 39, 50, 52, 53, 54, 57, 58, 59, 62, 65, 67, 72, 80, 84, 89, 126, 127, 135, 259, 262, 277, 295, 301, 315], "ζ = 1/2*": [15, 17, 25, 30, 35, 39, 41, 45, 46, 48, 51, 52, 59, 61, 64, 66, 70, 72, 76, 86, 90, 126, 127, 137, 259, 262, 278, 292, 302, 314], "ζ = 1": [26, 27, 29, 33, 34, 35, 40, 42, 44, 45, 50, 56, 59, 60, 62, 63, 67, 72, 81, 88, 88, 126, 127, 139, 259, 262, 279, 290, 303, 314]}, "(0, ζ, 0)": {"ζ = 0": [0, 0, 0, 34, 36, 36, 40, 50, 52, 53, 54, 57, 58, 59, 60, 66, 71, 72, 79, 80, 86, 121, 134, 138, 262, 277, 288, 295, 295, 301], "ζ = 1/2*": [29, 33, 36, 39, 43, 45, 48, 50, 51, 54, 58, 59, 61, 62, 65, 66, 72, 76, 79, 82, 91, 112, 124, 140, 269, 277, 278, 291, 297, 299], "ζ = 1": [26, 27, 29, 33, 34, 35, 40, 42, 44, 45, 50, 56, 59, 60, 62, 63, 67, 72, 81, 88, 88, 126, 127, 139, 259, 262, 279, 290, 303, 314]}, "(0, 0, ζ)": {"ζ = 0": [0, 0, 0, 35, 36, 36, 39, 50, 52, 53, 57, 57, 58, 59, 60, 65, 66, 72, 80, 83, 86, 123, 127, 146, 259, 262, 293, 295, 301, 301], "ζ = 1/4*": [11, 11, 20, 30, 30, 39, 44, 48, 51, 53, 53, 55, 57, 57, 60, 66, 69, 73, 76, 83, 88, 123, 127, 146, 259, 262, 290, 296, 300, 305], "ζ = 1/2": [20, 20, 23, 23, 34, 39, 44, 48, 50, 51, 51, 53, 57, 57, 60, 66, 69, 75, 78, 80, 90, 123, 127, 146, 259, 262, 288, 296, 300, 308]}}, "density_of_states": {"bin_width_cm-1": 20, "percent_of_modes": [1, 15, 26, 21, 7, 2, 7, 0, 0, 0, 0, 0, 0, 7, 11, 2]}, "mean_frequency_cm-1": 108, "mean_frequency_by_element_cm-1": {"Cs": 53, "Na": 125, "Li": 278, "I": 59}, "debye_temperature_of_the_mean_frequency_K": 207, "widest_gap_cm-1": 111, "branch_groups": [{"branches": 21, "range_cm-1": [0, 92], "kinetic_energy_percent": {"I": 70, "Cs": 28}}, {"branches": 3, "range_cm-1": [112, 148], "kinetic_energy_percent": {"Na": 92}}, {"branches": 6, "range_cm-1": [259, 316], "kinetic_energy_percent": {"Li": 96}}], "zero_point_energy_meV_per_atom": 20.1, "vibrational_free_energy_meV_per_atom": {"50 K": 17, "100 K": 7, "200 K": -27, "298 K": -73, "600 K": -257, "1000 K": -562}, "vibrational_entropy_J_per_K_mol_atoms": {"50 K": 12.9, "100 K": 25.0, "200 K": 40.0, "298 K": 49.5, "600 K": 66.5, "1000 K": 79.2}, "isochoric_heat_capacity_J_per_K_mol_atoms": {"50 K": 15.1, "100 K": 19.8, "200 K": 23.1, "298 K": 24.0, "600 K": 24.7, "1000 K": 24.9}, "isochoric_specific_heat_at_298_K_J_per_g_K": 0.256, "mean_on_site_force_constant_N_per_m": {"Cs": 25, "Na": 22, "Li": 32, "I": 33}, "rms_displacement_along_one_axis_at_298_K_Å": {"Cs": 0.181, "Na": 0.192, "Li": 0.186, "I": 0.174}, "rms_displacement_along_one_axis_at_0_K_Å": {"Cs": 0.053, "Na": 0.081, "Li": 0.1, "I": 0.052}, "rms_displacement_by_axis_at_298_K_Å": {"Cs": {"a": 0.175, "b": 0.175, "c": 0.198}, "Na": {"a": 0.212, "b": 0.18, "c": 0.181}, "Li": {"a": 0.189, "b": 0.181, "c": 0.185}, "I": {"a": 0.177, "b": 0.174, "c": 0.172}}}, "structure": {"cell": {"a": 16.602, "b": 4.737, "c": 11.039, "beta": 116.12}, "sites": [["Cs", "4i", 0.185, 0, 0.7231], ["Na", "2a", 0, 0, 0], ["Li", "4i", 0.4487, 0, 0.7031], ["I", "2d", 0, 0.5, 0.5], ["I", "4i", 0.1438, 0, 0.3174], ["I", "4i", 0.3929, 0, 0.0653]], "relaxed_in": "r²SCAN+rVV10", "starting_structure": "a calculated one, made by putting other elements into a structure from the Materials Project or the Crystallography Open Database and relaxing it with the learned potential PET-OMat"}, "ground_state": {"method": "r²SCAN+rVV10", "program": "dft", "energy_above_hull_meV_per_atom": 0, "magnetic_order": "none"}, "notes_on_the_results": {"notes": ["The zone's boundary is listed only where a wave doubles the cell. The softest mode there has 57% of its kinetic energy on I and 41% on Cs, and moves the atoms mostly along b. I moves furthest."]}, "run_times": {"this_property": ["r²SCAN+rVV10 single point, 25 runs (10 atoms, 40 k-points): 20 to 30 s each on 4 vCPUs (Intel Xeon), summing to 10 min.", "r²SCAN+rVV10 single point, 67 runs (20 atoms, 20 k-points): 14 to 45 s each on 16 vCPUs (Intel Xeon), summing to 24 min.", "r²SCAN DFPT permittivity and Born charges with their ground state (10 atoms, 30 k-points, further k-points of its own for the field's response): 16 s on 16 vCPUs (Intel Xeon).", "phonopy, phonon spectrum and thermal properties from given force constants (10 atoms): 3 s on 4 vCPUs (AMD EPYC).", "phonopy, phonon density of states from given force constants (10 atoms): 1 s on 4 vCPUs (AMD EPYC).", "phonopy, phonon dispersion from given force constants (10 atoms): 1 s on 4 vCPUs (AMD EPYC).", "Together these used 7.2 vCPU-hours."]}}